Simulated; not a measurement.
{"formula": "Cs2PuI4Cl2", "space_group": "C2/m", "property": "electric field gradients and quadrupole couplings", "method": {"name": "r²SCAN+U (U = 1 eV on Pu)", "program": "dft", "known_error": "In our tests on 74 crystals, none a known magnet or with a U, 83 quadrupole couplings lay typically 10% from the measured ones, but small ones can be far off, and in four salts with nearly degenerate d orbitals Fe's Mössbauer splittings were mostly 1.6 to 3 times too large."}, "notes": ["The gradients are for atoms at rest. Vzz is the tensor's principal value of largest size. A coupling is the size of eQVzz/h, for the isotope's tabulated quadrupole moment Q (Stone, IAEA, INDC(NDS)-0833, 2021).", "Spin–orbit coupling is left out, which can move the gradients at and beside Pu and I. In our tests it moved some heavy elements' by next to nothing, and Bi's in Bi₂Se₃ by over half.", "The gradients are those of the magnetic state, whose order, uneven filling of the orbitals or slight distortion can give a site a gradient or an asymmetry that the structure's symmetry forbids. Where it makes a site's atoms differ, the largest is given. An NQR line leaves out the hyperfine field of that order, which would split it.", "The remaining notes are on the crystal's structure and ground state.", "r²SCAN+U can choose the wrong magnetic order, or give one to a crystal that really has none."], "caution": "The crystal's structure or ground state is in some doubt; see the notes after the results.", "structure": {"cell": {"a": 13.651, "b": 8.326, "c": 6.934, "beta": 99.04}, "sites": [["Cs", "4i", 0.3394, 0, 0.7019], ["Pu", "2a", 0, 0, 0], ["I", "8j", 0.1006, 0.2532, 0.7894], ["Cl", "4i", 0.1465, 0, 0.286]], "relaxed_in": "r²SCAN+U (U = 1 eV on Pu)", "starting_structure": "a calculated one from the Alexandria database"}, "values": {"sites": {"Cs": {"Vzz_1e21_V_per_m2": -1.75, "asymmetry": 0.6, "isotope": "133Cs", "quadrupole_coupling_size_MHz": 0.145, "highest_NQR_line_MHz": 0.03}, "Pu": {"Vzz_1e21_V_per_m2": null}, "I": {"Vzz_1e21_V_per_m2": 19.7, "asymmetry": 0.33, "isotope": "127I", "quadrupole_coupling_size_MHz": 327, "highest_NQR_line_MHz": 96.1}, "Cl": {"Vzz_1e21_V_per_m2": 4.87, "asymmetry": 0.3, "Vzz_axis": "towards a neighbouring Pu", "isotope": "35Cl", "quadrupole_coupling_size_MHz": 9.62, "highest_NQR_line_MHz": 4.88}}}, "ground_state": {"method": "r²SCAN+U", "program": "dft", "energy_above_hull_meV_per_atom": 43, "magnetic_order": "antiferromagnetic"}, "notes_on_the_results": {"notes": ["In 10²¹ V/m², Vzz comes out as −34.8 (asymmetry 0.48) at Pu. That isn't given as a value, since the f shell may be partly filled, and this calculation can't be relied on for which of its orbitals are filled.", "By Löwdin's projections, Cl's p orbital along the axis of Vzz holds 1.72 electrons, and the two across it 1.82 each on average. These counts move charge from anions to cations, so they compare only between sites with like neighbours, and to about 0.03 electron. In our tests an imbalance of under 0.2 electron followed the gradient poorly.", "The remaining notes are on the crystal's structure and ground state.", "The ground state's moments on plutonium are the spins alone, without the orbital moments that spin–orbit coupling brings. The real moments on plutonium, and their order, may be quite different, or they may vanish.", "The electrons with a U may settle in several states, and this is the lowest that a search found in this cell."]}, "run_times": {"this_property": ["r²SCAN+U single point with electric field gradients (18 atoms, 72 k-points, spin-polarised): 90 s on 16 vCPUs (Intel Xeon).", "r²SCAN+U single point (18 atoms, 72 k-points, spin-polarised): 3.5 min on 16 vCPUs (Intel Xeon).", "Together these used 79 vCPU-minutes."]}}